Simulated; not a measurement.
{"formula": "La2PdZrS5", "space_group": "Cmc2_1", "property": "electric field gradients and quadrupole couplings", "method": {"name": "r²SCAN", "program": "dft", "known_error": "In our tests on 74 crystals, 83 quadrupole couplings of various elements lay typically 10% from the measured ones, and within 25% four times in five, though small ones can be far off."}, "notes": ["The gradients are for atoms at rest. Vzz is the tensor's principal value of largest size. A coupling is the size of eQVzz/h, for the isotope's tabulated quadrupole moment Q (Stone, IAEA, INDC(NDS)-0833, 2021). A site's number counts its element's sites in the structure's order."], "caution": "Some of these results are doubtful; see the notes after them.", "structure": {"cell": {"a": 3.912, "b": 16.818, "c": 11.82}, "sites": [["La", "4a", 0, 0.1119, 0], ["La", "4a", 0, 0.1231, 0.3749], ["Pd", "4a", 0, 0.428, 0.2531], ["Zr", "4a", 0, 0.1871, 0.6805], ["S", "4a", 0, 0.0443, 0.6354], ["S", "4a", 0, 0.2912, 0.0282], ["S", "4a", 0, 0.2993, 0.3331], ["S", "4a", 0, 0.349, 0.6839], ["S", "4a", 0, 0.4959, 0.9239]], "relaxed_in": "r²SCAN", "starting_structure": "a calculated one from the Alexandria database"}, "values": {"sites": {"La1": {"Vzz_1e21_V_per_m2": -6.71, "asymmetry": 0.36, "Vzz_axis": "towards a neighbouring S", "isotope": "139La", "quadrupole_coupling_size_MHz": 33.4, "highest_NQR_line_MHz": 7.06}, "La2": {"Vzz_1e21_V_per_m2": 6.87, "asymmetry": 0.25, "Vzz_axis": "at 77° to its shortest bond (to S)", "isotope": "139La", "quadrupole_coupling_size_MHz": 34.2, "highest_NQR_line_MHz": 7.29}, "Pd": {"Vzz_1e21_V_per_m2": null}, "Zr": {"Vzz_1e21_V_per_m2": -7.04, "asymmetry": 0.7, "isotope": "91Zr", "quadrupole_coupling_size_MHz": 30.0, "highest_NQR_line_MHz": 8.33}, "S1": {"Vzz_1e21_V_per_m2": -5.16, "asymmetry": 0.63, "isotope": "33S", "quadrupole_coupling_size_MHz": 8.66, "highest_NQR_line_MHz": 4.61}, "S2": {"Vzz_1e21_V_per_m2": -4.15, "asymmetry": 0.52, "isotope": "33S", "quadrupole_coupling_size_MHz": 6.96, "highest_NQR_line_MHz": 3.64}, "S3": {"Vzz_1e21_V_per_m2": 2.84, "asymmetry": 0.69, "isotope": "33S", "quadrupole_coupling_size_MHz": 4.76, "highest_NQR_line_MHz": 2.56}, "S4": {"Vzz_1e21_V_per_m2": 1.6, "asymmetry": 0.05, "isotope": "33S", "quadrupole_coupling_size_MHz": 2.68, "highest_NQR_line_MHz": 1.34}, "S5": {"Vzz_1e21_V_per_m2": 2.92, "asymmetry": 0.58, "isotope": "33S", "quadrupole_coupling_size_MHz": 4.91, "highest_NQR_line_MHz": 2.59}}}, "ground_state": {"method": "r²SCAN", "program": "dft", "energy_above_hull_meV_per_atom": 72, "magnetic_order": "none"}, "notes_on_the_results": {"notes": ["In 10²¹ V/m², Vzz comes out as −4.93 (asymmetry 0.82) at Pd. That isn't given as a value, since it's what is left of large parts that cancel, on which our codes have disagreed.", "At Zr, S1, S2, S3, S4 and S5, a coarser mesh of k-points may change the gradient by up to a quarter, or by 0.04 × 10²¹ V/m² where it is small.", "Where the asymmetry is near 1, Vzz's sign and axis say little.", "The remaining notes are on the crystal's structure and ground state.", "The ground state's bands, in r²SCAN, touch or overlap only slightly, and that functional can close a real gap."]}, "run_times": {"this_property": ["r²SCAN single point with electric field gradients, 2 runs (18 atoms): 20 s (240 k-points) and 53 s (480 k-points) on 16 vCPUs."]}}